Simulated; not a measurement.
{"formula": "La2Ni3IrGe4", "space_group": "P-4m2", "property": "magnetic moments under pressure", "method": {"name": "r²SCAN, from cells of slightly less and more volume with the shape and atoms relaxed, at 0 K", "program": "dft", "known_error": "In our tests of r²SCAN on three strongly magnetic metals, the net moment's fall with pressure was within 12% of the measured one in two of them, but three times too small in YFe₂, and in 29 crystals whose d ln m/d ln V was 1 or more, another meta-GGA found no magnetic order in half, and typically differed by a factor of two in the rest."}, "notes": ["The values leave out spin–orbit coupling.", "The remaining notes are on the crystal's structure and ground state.", "r²SCAN can give a metal moments that are too large, or that the real one lacks, and can choose the wrong order."], "caution": "The crystal's structure or ground state is in some doubt; see the notes after the results.", "structure": {"cell": {"a": 4.183, "c": 9.956}, "sites": [["La", "2g", 0, 0.5, 0.257], ["Ni", "1a", 0, 0, 0], ["Ni", "2g", 0, 0.5, 0.6211], ["Ir", "1b", 0.5, 0.5, 0], ["Ge", "1c", 0.5, 0.5, 0.5], ["Ge", "1d", 0, 0, 0.5], ["Ge", "2g", 0, 0.5, 0.8664]], "relaxed_in": "r²SCAN", "starting_structure": "a calculated one from the Alexandria database"}, "values": {"log_moment_slope_with_log_volume": 2.53, "hydrostatic_bulk_modulus_GPa": 128}, "ground_state": {"method": "r²SCAN", "program": "dft", "energy_above_hull_meV_per_atom": 15, "magnetic_order": "ferromagnetic", "kind_of_order_is_decided_in_this_method": false}, "notes_on_the_results": {"notes": ["With 2% less and more volume (steps of 0.02 in ln V), and the shape and atoms relaxed, in the same magnetic order, the pressure changes by +2.68 and −2.44 GPa, which is a bulk modulus of 128 GPa. Each 1% of volume changes a by 0.34% and c by 0.31%.", "The integral of the spin density's size, which is 0.08 μB per atom, changes by −5.04% when squeezed and by +5.08% when stretched, so d ln m/d ln V is 2.53. The net moment changes by −0.031 and +0.032 μB per formula unit.", "The remaining notes are on the crystal's structure and ground state.", "The magnetic order is undecided, since the lowest states are too close to rank with confidence."]}, "run_times": {"this_property": ["r²SCAN relaxation in a fixed cell, 5 runs (10 atoms, 486 k-points, spin-polarised): from 40 s (2 steps) to 89 s (3 steps) on 16 vCPUs (Intel Xeon), summing to 5.6 min."]}}